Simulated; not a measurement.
{"series": "MoCl5* → MoCl4* + Cl* on tetragonal MoSi₂(112)", "what_changes": "the layer that covers the face", "about": "These values are gathered from the members' own records, and the series may have further members that aren't given here. A pair of members is compared in the methods that have both. The methods disagree on it if two put it in opposite orders, each by more than any stated margin, and it's otherwise too close to tell if one is within that margin. Signs are counted likewise. A percentage is null where the mean size is within the margin. Agreement between methods doesn't show that they're right.", "quantities": [{"quantity": "the top above the free molecule, in eV", "methods_and_checks": ["Plane-wave PAW DFT. rev-vdW-DF2 made the structures and vibrations, from starts that learned potentials proposed, and r²SCAN+rVV10, optB88-vdW and RPBE are single points on those structures. optB88-vdW is close kin to rev-vdW-DF2, so their agreement shows little. RPBE has no dispersion, so it binds large fragments too weakly, to the slab and to each other. A star marks what is adsorbed. Energies are electronic, with no zero-point energy unless they say so. PET-MAD ran with D3 dispersion. A covered cell keeps its whole layer, and no barrier to getting through that is counted. Against 15 barriers of small molecules on Ru, Rh, Ir and NiAl, derived from measurements (three are those of functionals that match molecular beams, one of them RPBE), the mean absolute error was 0.41 eV (46% of the mean size) in rev-vdW-DF2, 0.50 (55%) in r²SCAN+rVV10, 0.35 (39%) in optB88-vdW and 0.16 (18%) in RPBE. On average rev-vdW-DF2 put the 7 from the gas 0.56 eV (77%) too low, the 5 splittings on the surface 0.29 eV (31%) too low and the 3 recombinations 0.28 eV (22%) too high. In rev-vdW-DF2, 29 differences between them of over 0.2 eV (0.87 on average) were 58% off, and 86% had the right sign. So rev-vdW-DF2 missed our pass mark (0.2 eV and 25%, with differences under 50% off and 85% right in sign). RPBE met it. Trends between faces are barely tested. No measured case had a halogen, a precursor or a large ligand, or was on Mo or a silicide. That check is of clean faces. Among spectators only two values were checked, water's binding among O on Ru and CO's barrier to burning among O on Rh (with 0.44 of a layer, against the measured 0.5), and the mean absolute error was 0.18 eV (20% of the mean size) in rev-vdW-DF2, 0.33 (37%) in r²SCAN+rVV10, 0.18 (21%) in optB88-vdW and 0.27 (30%) in RPBE. These are too few for a pass."], "members": [{"member": "none", "rev-vdW-DF2": -3.4, "r²SCAN+rVV10": -3.79, "optB88-vdW": -3.44, "RPBE": -2.05}, {"member": "N(CH3)2*, 4 in the cell, or 3.2 a nm²", "note": "Its own record lists doubts.", "rev-vdW-DF2": -2.12, "r²SCAN+rVV10": -2.18, "optB88-vdW": -2.24, "RPBE": 0.58}, {"member": "Cl*, 6 in the cell, or 4.8 a nm²", "note": "Its own record lists doubts. ", "rev-vdW-DF2": -0.74, "r²SCAN+rVV10": -1.02, "optB88-vdW": -0.82, "RPBE": 2.12}, {"member": "I*, 7 in the cell, or 5.6 a nm²", "note": "Its own record lists doubts. ", "rev-vdW-DF2": -0.78, "r²SCAN+rVV10": -1.2, "optB88-vdW": -1.01, "RPBE": 0.82}, {"member": "CH3*, 8 in the cell, or 6.5 a nm²", "note": "Its own record lists doubts. ", "rev-vdW-DF2": -0.69, "r²SCAN+rVV10": -1.08, "optB88-vdW": -0.95, "RPBE": 0.57}, {"member": "Cl*, 8 in the cell, or 6.5 a nm²", "note": "The saddle's mode hardly changes the reacting Mo–Cl distance, so it's mainly another motion, such as a turn, a slide or an approach to the slab. Its own record lists doubts. ", "r²SCAN+rVV10": 0.38, "optB88-vdW": 0.47, "RPBE": 3.73}, {"member": "H*, 9 in the cell, or 7.3 a nm²", "note": "Its own record lists doubts. ", "rev-vdW-DF2": -1.92, "r²SCAN+rVV10": -2.17, "optB88-vdW": -1.85, "RPBE": -0.11}, {"member": "Si*, 21 in the cell, or 16.9 a nm²", "note": "Its own record lists doubts. ", "rev-vdW-DF2": -2.64, "r²SCAN+rVV10": -2.99, "optB88-vdW": -2.68, "RPBE": -1.06}, {"member": "Mo*, 24 in the cell, or 19.4 a nm²", "note": "Its own record lists doubts.", "rev-vdW-DF2": -8.06, "r²SCAN+rVV10": -8.7, "optB88-vdW": -8.04, "RPBE": -6.14}]}]}